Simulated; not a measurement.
{"formula": "Zr3NiSi3", "space_group": "C2/m", "property": "relaxed structure and formation energy", "method": {"name": "r²SCAN", "program": "dft", "known_error": "On alloys and other crystals with few anions or none in our tests, it missed measured formation enthalpies by 0.05 eV per atom and volumes by 1.5% on average. Its competing phases and elements may have used one too. Put on one zero, their energies agreed within 0.13 meV per atom in nine of ten, but about one magnetic run in fifty ended in another state."}, "notes": ["A learned potential took the relaxation's first steps, and DFT finished it. No distortion of lower symmetry was looked for, except any that an order of spins or orbitals brings, so the crystal may be unstable against one.", "The hull is built from a list of measured and predicted phases of these elements, in the same method. Most of those were relaxed by a learned potential and then loosely by DFT, which in a few left the potential's cell as it was.", "In our tests the cohesive energies of 22 transition metals missed by 0.4 eV per atom on average, and a compound carries its elements' errors in proportion.", "The states at the Fermi level are averaged over about 0.1 eV.", "A label such as Zr1 counts that element's sites, in the structure's order.", "The formation energy is relative to ω-Zr (lower in r²SCAN than its usual form), ferromagnetic fcc Ni and diamond Si.", "Our list of phases has no other structure of this formula, so none was compared."], "values": {"formation_energy_eV_per_atom": -0.97, "energy_above_hull_meV_per_atom": 0, "cohesive_energy_eV_per_atom": 6.07, "band_gap_eV": 0.0, "states_at_fermi_level_per_eV_per_atom": 0.44, "unenhanced_sommerfeld_coefficient_mJ_per_K2_per_mol_of_atoms": 1.04, "density_g_per_cm3": 6.0, "volume_Å3_per_atom": 16.48, "magnetic_order": "none", "dimensions_of_bonding": 3, "is_polar": false, "nearest_neighbours_Å": {"Ni–Si": 2.26, "Si–Si": 2.42, "Zr–Si": 2.71}, "neighbours": {"Zr1": "7 Si at 2.71 to 3.15 Å, 4 Ni (2 at 2.83, 1 at 2.88 and 1 at 3.04 Å) and 5 Zr at 3.32 to 3.64 Å", "Zr2": "7 Si at 2.74 to 2.91 Å and 8 Zr at 3.35 to 3.73 Å", "Zr3": "6 Si at 2.74 to 2.87 Å, 2 Ni at 2.95 Å and 7 Zr at 3.35 to 3.73 Å", "Ni": "4 Si (2 at 2.26, 1 at 2.35 and 1 at 2.42 Å) and 6 Zr at 2.83 to 3.04 Å", "Si1": "3 Ni (2 at 2.26 and 1 at 2.42 Å), 1 Si at 2.56 Å and 6 Zr at 2.79 to 3.15 Å", "Si2": "2 Si at 2.42 and 2.44 Å (102° apart) and 7 Zr (3 at 2.74, 2 at 2.77 and 2 at 2.91 Å)", "Si3": "1 Ni at 2.35 Å, 1 Si at 2.44 Å and 7 Zr at 2.71 to 2.87 Å"}, "shortest_distances_of_other_pairs_Å": {"Ni–Ni": 3.23}, "lowest_mixture_of_other_formulas": [{"formula": "Zr2NiSi2", "space_group": "C2/m", "share_of_atoms": 0.714, "formation_energy_eV_per_atom": -0.961, "structure_is_by_analogy": true}, {"formula": "ZrSi", "space_group": "Cmcm", "share_of_atoms": 0.286, "formation_energy_eV_per_atom": -0.98, "structure_is_from": "the Materials Project"}], "energy_above_that_mixture_meV_per_atom": -4}, "structure": {"cell": {"a": 9.854, "b": 3.853, "c": 12.945, "beta": 110.13}, "sites": [["Zr", "4i", 0.0219, 0, 0.3786], ["Zr", "4i", 0.1062, 0, 0.9205], ["Zr", "4i", 0.2472, 0, 0.227], ["Ni", "4i", 0.2609, 0, 0.6026], ["Si", "4i", 0.3621, 0, 0.4567], ["Si", "4i", 0.3861, 0, 0.924], ["Si", "4i", 0.4643, 0, 0.7647]], "relaxed_in": "r²SCAN", "before_relaxation": {"source": "a calculated one from the Alexandria database", "space_group": "C2/m", "cell": {"a": 9.904, "b": 3.869, "c": 12.983, "beta": 110.12}, "sites": [["Zr", "4i", 0.021, 0, 0.3779], ["Zr", "4i", 0.1068, 0, 0.9209], ["Zr", "4i", 0.2468, 0, 0.2267], ["Ni", "4i", 0.2614, 0, 0.6022], ["Si", "4i", 0.3635, 0, 0.4565], ["Si", "4i", 0.3858, 0, 0.9239], ["Si", "4i", 0.4654, 0, 0.7653]]}}, "notes_on_the_results": {"notes": ["The relaxed crystal is itself among the listed phases, one from Alexandria.", "No lower state came from starting with parallel or opposed spins."]}, "run_times": {"relaxation_and_ground_state": ["The learned potential PET-OMat, first guess at the structure, which DFT may not use (14 atoms): 12 s on 4 vCPUs (AMD EPYC).", "r²SCAN single point, 3 runs (14 atoms): from 13 s (144 k-points, light settings) to 22 s (48 k-points, spin-polarised) on 4 vCPUs (AMD EPYC), summing to 51 s.", "r²SCAN single point, 10 runs: from 6 s (14 atoms, 192 k-points, light settings) to 33 s (28 atoms, 96 k-points, spin-polarised, light settings) on 16 vCPUs (AMD EPYC), summing to 3.0 min.", "r²SCAN relaxation (14 atoms, 200 k-points, 5 steps): 15 s on 16 vCPUs (AMD EPYC).", "r²SCAN single point with band energies (14 atoms, 225 k-points, bands at 294 k-points): 23 s on 16 vCPUs (AMD EPYC).", "Together these used 62 vCPU-minutes."]}}